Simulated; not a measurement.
{"formula": "Sr2MgAg", "space_group": "P4/mmm", "property": "electric field gradients and quadrupole couplings", "method": {"name": "r²SCAN", "program": "dft", "known_error": "In our tests on 74 crystals, 83 quadrupole couplings of various elements lay typically 10% from the measured ones, and within 25% four times in five, though small ones can be far off."}, "notes": ["The gradients are for atoms at rest. Vzz is the tensor's principal value of largest size. A coupling is the size of eQVzz/h, for the isotope's tabulated quadrupole moment Q (Stone, IAEA, INDC(NDS)-0833, 2021)."], "caution": "Some of these results are doubtful; see the notes after them.", "values": {"sites": {"Sr": {"Vzz_1e21_V_per_m2": 0.08, "asymmetry": 0.0, "isotope": "87Sr", "quadrupole_coupling_size_MHz": 0.592, "highest_NQR_line_MHz": 0.099}, "Mg": {"Vzz_1e21_V_per_m2": 0.12, "asymmetry": 0.0, "Vzz_axis": "along c", "isotope": "25Mg", "quadrupole_coupling_size_MHz": 0.597, "highest_NQR_line_MHz": 0.179}, "Ag": {"Vzz_1e21_V_per_m2": -2.94, "asymmetry": 0.0}}}, "structure": {"cell": {"a": 3.971, "c": 8.391}, "sites": [["Sr", "2g", 0, 0, 0.2723], ["Mg", "1c", 0.5, 0.5, 0], ["Ag", "1d", 0.5, 0.5, 0.5]], "relaxed_in": "r²SCAN", "starting_structure": "a calculated one from the Alexandria database"}, "ground_state": {"method": "r²SCAN", "program": "dft", "energy_above_hull_meV_per_atom": 64, "magnetic_order": "none"}, "notes_on_the_results": {"notes": ["At Sr and Ag, a coarser mesh of k-points may change the gradient by up to a quarter, or by 0.04 × 10²¹ V/m² where it is small."]}, "run_times": {"this_property": ["r²SCAN single point with electric field gradients (4 atoms, 7,744 k-points): 19 s on 16 vCPUs (Intel Xeon).", "r²SCAN single point with electric field gradients (4 atoms, 3,072 k-points): 63 s on 4 vCPUs (Intel Xeon).", "Together these used 9.3 vCPU-minutes."]}}